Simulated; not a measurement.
{"material": "amorphous Lu₀.₆Hf₀.₄O₁.₇ on GaN", "family": "amorphous insulators on GaN and silicon carbide", "design": {"channel": "GaN", "host": "Lu", "guest": "Hf", "share": 0.4, "nitrogen": 0}, "what": "one cell of amorphous Lu₀.₆Hf₀.₄O₁.₇", "formula": "Hf15Lu22O63", "method": "Quenched from the melt with the learned potential PET-MAD, which also gave the vibrations, and relaxed with its cell in r²SCAN (our DFT code). The gap with vibrations is from one snapshot, so its difference from the gap at rest is noisy. A gap is at Γ. It passes over one filled level for every 20 anions, and up to as many empty ones that are spread over fewer than ten atoms. The optical permittivity is from r²SCAN in VASP.", "check_against_measurements": {"summary": "Barriers for holes were compared with 18 photoemission values from three groups, mostly of simple oxides on GaN. A change of insulator within one group's values was 0.63 eV off, against 1.03 eV for predicting no change, but among the metal oxides alone it was hardly better than predicting no change. Barriers for electrons failed the same check (1.6 eV off, no better than no change), and oxynitrides, the interface's own dipole and the other properties are unchecked.", "properties": {"barrier for holes": {"bar": "missed, with an error in a change of 0.63 eV, where 0.5 was allowed and predicting no change gives 1.03", "least_change_taken_as_resolved": "0.65 eV"}}, "failed": {"barrier for electrons": "an error in a change of 1.63 eV, against a bar of 0.50 and 1.60 for predicting no change"}}, "known_limit": "Against 12 measured cases on GaN and SiC, ten of this method's conduction edges were within about 0.8 eV, as often high as low. MgO's was about 3 eV too low, and that of an oxide of Al and Ti 1.5 eV too high. So a change in the barrier for electrons between insulators was no better than predicting none.", "caveats": ["By our own rule, a cell is partly crystallised if its cations' strongest Bragg peak is over half a perfect crystal's. Glassy ones have 0.15 to 0.4 of it, and some lie between.", "The hybrid's gaps of these glasses can miss those of real films by about 2 eV either way. Silica's is 9.9 eV against a measured 8.9 (Afanas'ev and Stesmans, 2000), and MgO's barriers on GaN are 2.3 eV for holes and 0.1 for electrons, against a measured 1.2 and 2.8 (Supardan and colleagues, 2019)."], "quench_ps": 13.8, "partly_crystallised": true, "density_g_cm3": 9.391, "optical_permittivity_zz": 3.876, "gap_ev": {"r2scan": 4.435, "hse06": 5.58, "dielectric_dependent_pbe0": 6.396, "dielectric_dependent_pbe0_with_vibrations": 5.898}, "cations": {"Hf": {"anions_around": 6.4, "median_bond_angstrom": 2.119}, "Lu": {"anions_around": 6.591, "median_bond_angstrom": 2.243}}, "largest_force_left_ev_angstrom": 0.043, "structure_from_learned_potential": {"lattice_angstrom": [[11.002, 0.0, 0.0], [0.0, 11.002, 0.0], [0.0, 0.0, 11.002]], "sites_fractional": [["O", 0.2608, 0.4445, 0.317], ["Lu", 0.3789, 0.9121, 0.7512], ["O", 0.5296, 0.7851, 0.8327], ["O", 0.3132, 0.7512, 0.6674], ["Lu", 0.7441, 0.6486, 0.0835], ["Lu", 0.7288, 0.876, 0.379], ["O", 0.9697, 0.3616, 0.056], ["Lu", 0.8586, 0.3907, 0.2268], ["O", 0.5867, 0.605, 0.6788], ["O", 0.16, 0.6613, 0.3092], ["Hf", 0.9047, 0.7867, 0.8515], ["O", 0.7827, 0.8961, 0.5637], ["O", 0.937, 0.5806, 0.1282], ["O", 0.7303, 0.9002, 0.7978], ["O", 0.4513, 0.2683, 0.9531], ["Hf", 0.4654, 0.6446, 0.9594], ["Hf", 0.9372, 0.758, 0.5613], ["Lu", 0.1273, 0.4148, 0.1817], ["O", 0.07, 0.6266, 0.5808], ["Lu", 0.4265, 0.3577, 0.364], ["O", 0.6276, 0.5297, 0.9411], ["O", 0.983, 0.8792, 0.7016], ["Lu", 0.1755, 0.878, 0.319], ["Hf", 0.0005, 0.5062, 0.943], ["O", 0.9635, 0.1067, 0.083], ["O", 0.8464, 0.6097, 0.9074], ["O", 0.1199, 0.0594, 0.3451], ["O", 0.6942, 0.0189, 0.1005], ["O", 0.9476, 0.1358, 0.8092], ["Lu", 0.9717, 0.1502, 0.4308], ["Lu", 0.2713, 0.3695, 0.9044], ["O", 0.3514, 0.8072, 0.3489], ["Hf", 0.9697, 0.6808, 0.2839], ["O", 0.0218, 0.2664, 0.2796], ["O", 0.3157, 0.532, 0.5629], ["O", 0.74, 0.2747, 0.1127], ["O", 0.4366, 0.517, 0.0963], ["O", 0.2384, 0.9452, 0.8845], ["O", 0.5979, 0.0208, 0.3539], ["Lu", 0.8577, 0.2206, 0.9619], ["Lu", 0.7988, 0.0592, 0.7008], ["Hf", 0.4566, 0.4686, 0.668], ["Hf", 0.1463, 0.5035, 0.4582], ["O", 0.3685, 0.5426, 0.826], ["O", 0.069, 0.6872, 0.8759], ["O", 0.0684, 0.1331, 0.613], ["Lu", 0.2598, 0.1884, 0.6206], ["O", 0.577, 0.7596, 0.0627], ["Lu", 0.1979, 0.6206, 0.7326], ["Lu", 0.1608, 0.8243, 0.0137], ["O", 0.7021, 0.5114, 0.2257], ["O", 0.6182, 0.7382, 0.4763], ["O", 0.6351, 0.1481, 0.6133], ["O", 0.172, 0.5018, 0.0218], ["O", 0.4866, 0.0224, 0.9161], ["O", 0.5519, 0.4054, 0.5059], ["O", 0.0457, 0.824, 0.1739], ["Lu", 0.3446, 0.6363, 0.2312], ["Hf", 0.6826, 0.1417, 0.243], ["O", 0.53, 0.2597, 0.2338], ["O", 0.8449, 0.6648, 0.4307], ["O", 0.0012, 0.4937, 0.3396], ["Hf", 0.7086, 0.3067, 0.5484], ["O", 0.7965, 0.8208, 0.9962], ["O", 0.8696, 0.3894, 0.8336], ["Lu", 0.3183, 0.097, 0.9852], ["O", 0.6135, 0.366, 0.7391], ["Hf", 0.6467, 0.7866, 0.6665], ["Lu", 0.6655, 0.5637, 0.4163], ["O", 0.8079, 0.7773, 0.23], ["O", 0.3262, 0.7267, 0.0461], ["O", 0.0031, 0.9182, 0.9325], ["O", 0.838, 0.0418, 0.3106], ["O", 0.0118, 0.83, 0.4163], ["Lu", 0.8847, 0.9345, 0.1259], ["O", 0.372, 0.3225, 0.7262], ["O", 0.224, 0.9925, 0.1276], ["Hf", 0.6253, 0.9073, 0.9609], ["O", 0.4269, 0.0986, 0.6975], ["Lu", 0.4177, 0.7224, 0.5009], ["O", 0.371, 0.2008, 0.4617], ["O", 0.2005, 0.1819, 0.8397], ["O", 0.1212, 0.352, 0.5473], ["O", 0.8135, 0.6889, 0.6992], ["O", 0.7022, 0.1472, 0.8541], ["Lu", 0.4946, 0.0613, 0.5108], ["Hf", 0.0983, 0.0195, 0.7725], ["Lu", 0.0003, 0.3011, 0.6986], ["Hf", 0.7402, 0.5147, 0.7738], ["O", 0.8606, 0.2147, 0.5864], ["Hf", 0.5359, 0.1994, 0.7996], ["O", 0.2315, 0.9906, 0.6489], ["O", 0.7574, 0.2796, 0.37], ["O", 0.5065, 0.8876, 0.5988], ["O", 0.7855, 0.4619, 0.5952], ["O", 0.2225, 0.2537, 0.0953], ["Hf", 0.1101, 0.134, 0.1784], ["O", 0.1103, 0.4398, 0.8018], ["Lu", 0.5679, 0.3778, 0.0786], ["O", 0.4738, 0.5763, 0.3619]]}, "structure_after_r2scan": {"lattice_angstrom": [[11.067, -0.023, -0.035], [-0.023, 11.036, -0.109], [-0.035, -0.109, 10.909]], "sites_fractional": [["O", 0.26, 0.4449, 0.3181], ["Lu", 0.3798, 0.9119, 0.7526], ["O", 0.5296, 0.7838, 0.833], ["O", 0.3133, 0.7493, 0.6694], ["Lu", 0.7451, 0.6494, 0.083], ["Lu", 0.7284, 0.8789, 0.3782], ["O", 0.9678, 0.3646, 0.0552], ["Lu", 0.8583, 0.3912, 0.228], ["O", 0.5852, 0.6053, 0.6759], ["O", 0.1595, 0.6614, 0.3086], ["Hf", 0.906, 0.7865, 0.8523], ["O", 0.784, 0.8951, 0.5644], ["O", 0.9354, 0.5846, 0.1253], ["O", 0.728, 0.9035, 0.7983], ["O", 0.4523, 0.2705, 0.9538], ["Hf", 0.4664, 0.6456, 0.9608], ["Hf", 0.9364, 0.7541, 0.5612], ["Lu", 0.1275, 0.4126, 0.1816], ["O", 0.0693, 0.6246, 0.5826], ["Lu", 0.423, 0.3537, 0.3634], ["O", 0.6281, 0.5314, 0.942], ["O", 0.984, 0.8764, 0.7027], ["Lu", 0.1752, 0.8789, 0.3238], ["Hf", 0.0004, 0.5077, 0.9433], ["O", 0.965, 0.108, 0.0836], ["O", 0.8474, 0.6097, 0.905], ["O", 0.1171, 0.0604, 0.346], ["O", 0.6967, 0.0198, 0.0993], ["O", 0.9477, 0.1316, 0.8095], ["Lu", 0.9713, 0.155, 0.4309], ["Lu", 0.2739, 0.372, 0.906], ["O", 0.3509, 0.8072, 0.351], ["Hf", 0.9717, 0.6808, 0.2837], ["O", 0.0212, 0.2668, 0.2785], ["O", 0.313, 0.5287, 0.5639], ["O", 0.7404, 0.2737, 0.1122], ["O", 0.4359, 0.5166, 0.0944], ["O", 0.237, 0.9467, 0.8837], ["O", 0.5978, 0.0228, 0.3514], ["Lu", 0.8585, 0.2212, 0.9617], ["Lu", 0.7968, 0.0598, 0.6989], ["Hf", 0.456, 0.4679, 0.6671], ["Hf", 0.1451, 0.5, 0.461], ["O", 0.3688, 0.5423, 0.8264], ["O", 0.0696, 0.6877, 0.878], ["O", 0.0675, 0.1291, 0.6125], ["Lu", 0.2593, 0.1852, 0.6202], ["O", 0.5781, 0.7604, 0.0654], ["Lu", 0.1988, 0.62, 0.7349], ["Lu", 0.1629, 0.8265, 0.0147], ["O", 0.7009, 0.5101, 0.2229], ["O", 0.6195, 0.7386, 0.4737], ["O", 0.6338, 0.1479, 0.6096], ["O", 0.1715, 0.5034, 0.0247], ["O", 0.4864, 0.021, 0.9194], ["O", 0.55, 0.4019, 0.5043], ["O", 0.0477, 0.8266, 0.1758], ["Lu", 0.3411, 0.6337, 0.2306], ["Hf", 0.683, 0.1426, 0.2424], ["O", 0.532, 0.261, 0.234], ["O", 0.8462, 0.6605, 0.4281], ["O", 0.0028, 0.494, 0.3374], ["Hf", 0.7076, 0.3062, 0.5475], ["O", 0.7953, 0.82, 0.995], ["O", 0.8702, 0.3894, 0.8306], ["Lu", 0.3192, 0.0992, 0.9852], ["O", 0.6132, 0.3676, 0.7379], ["Hf", 0.6472, 0.7865, 0.6664], ["Lu", 0.6642, 0.5618, 0.4173], ["O", 0.8108, 0.7806, 0.2306], ["O", 0.3264, 0.7266, 0.0458], ["O", 0.0032, 0.9173, 0.9365], ["O", 0.8377, 0.0439, 0.3118], ["O", 0.0135, 0.828, 0.4202], ["Lu", 0.8867, 0.9356, 0.1255], ["O", 0.3738, 0.322, 0.7246], ["O", 0.2263, 0.9952, 0.1275], ["Hf", 0.6247, 0.9062, 0.9615], ["O", 0.4267, 0.0979, 0.6983], ["Lu", 0.4182, 0.7207, 0.5014], ["O", 0.3708, 0.1977, 0.4605], ["O", 0.2006, 0.1845, 0.8372], ["O", 0.1167, 0.3476, 0.5444], ["O", 0.8114, 0.6899, 0.6988], ["O", 0.7018, 0.1528, 0.8516], ["Lu", 0.4927, 0.0574, 0.5089], ["Hf", 0.0978, 0.0171, 0.7697], ["Lu", 0.0044, 0.2972, 0.7033], ["Hf", 0.74, 0.5148, 0.7723], ["O", 0.8594, 0.2184, 0.5899], ["Hf", 0.5362, 0.2028, 0.7985], ["O", 0.2324, 0.9884, 0.6466], ["O", 0.7598, 0.2811, 0.3692], ["O", 0.5065, 0.8861, 0.5989], ["O", 0.7796, 0.4653, 0.591], ["O", 0.223, 0.2539, 0.097], ["Hf", 0.1115, 0.1337, 0.1793], ["O", 0.1124, 0.4406, 0.8022], ["Lu", 0.5714, 0.3816, 0.0815], ["O", 0.4716, 0.5747, 0.3627]]}, "run_times": ["r²SCAN and HSE06 on the channel's crystal in our DFT code (4 atoms): 11 s on 16 vCPUs (Intel Xeon).", "melt, quench and vibrations of the glass with PET-MAD, 6 runs (100 atoms): 802 to 2,459 s each on 4 vCPUs (AMD EPYC, Intel Xeon).", "r²SCAN relaxation of the glass in our DFT code, 6 runs (100 atoms): 133 to 965 s each on 16 vCPUs (AMD EPYC, Intel Xeon).", "levels of the glass in our DFT code, once with HSE06 and twice with dielectric-dependent PBE0, 6 runs (100 atoms): 491 to 914 s each on 16 vCPUs (AMD EPYC).", "melt and quench of the insulator on the channel with PET-MAD, 10 runs (285 atoms): 1,176 to 3,725 s each on 16 vCPUs (AMD EPYC, Intel Xeon).", "r²SCAN relaxation of the stack in our DFT code, 10 runs (375 atoms): 430 to 641 s each on 16 vCPUs (AMD EPYC, Intel Xeon)."]}